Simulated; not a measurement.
{"formula": "Li5AlO4", "space_group": "Pmmn", "property": "effective masses", "method": {"name": "r²SCAN without spin–orbit coupling or phonons, as the bare bands' conductivity masses, averaged over each edge's carriers at 300 K", "program": "The DFT code and BoltzTraP2 26.3.1", "known_error": "We have no test on bands as narrow as its holes', whose masses depend strongly on the functional, and whose real carriers often hop as small polarons, while in our tests the electrons' masses of 12 semiconductors were 8% off HSE06's."}, "notes": ["A carrier's mass is the harmonic mean over directions.", "The distance to the next band is the least at one k-point, among the states within 0.1 eV of the edge.", "Coordinates of k are in the reciprocal axes of the conventional cell.", "The remaining notes are on the crystal's structure and ground state.", "A real form can lie above another if it is made at high pressure or temperature. DFT can also misrank two forms, as r²SCAN puts rutile above anatase, and hcp Co above bcc.", "The gap in r²SCAN is typically 20 to 30% too narrow, by our tests."], "values": {"electron_mass_mₑ": 0.59, "electron_masses_by_direction_mₑ": {"along b": 0.55, "along c": 0.6, "along a": 0.64}, "electron_density_of_states_mass_mₑ": 0.59, "effective_density_of_conduction_states_at_300_K_per_cm3": 1.1e+19, "conduction_bottom_at": "Γ", "distance_to_the_next_conduction_band_eV": 0.91, "hole_mass_mₑ": 5.2, "hole_masses_by_direction_mₑ": {"along b": 3.2, "along a": 4.5, "along c": 25}, "hole_density_of_states_mass_mₑ": 11, "effective_density_of_valence_states_at_300_K_per_cm3": 9.5e+20, "valence_top_at": "near k = (0.15, 0, 0.47)", "distance_to_the_next_valence_band_eV": 0.0}, "structure": {"origin_choice": 2, "cell": {"a": 6.272, "b": 6.386, "c": 4.594}, "sites": [["Li", "2a", 0.25, 0.25, 0.2062], ["Li", "8g", 0.011, 0.5524, 0.2544], ["Al", "2b", 0.25, 0.75, 0.7752], ["O", "4e", 0.25, 0.5173, 0.9847], ["O", "4f", 0.5133, 0.25, 0.4308]], "relaxed_in": "r²SCAN", "starting_structure": "a calculated one from the Materials Project"}, "ground_state": {"method": "r²SCAN", "program": "dft", "energy_above_hull_meV_per_atom": 6, "magnetic_order": "none"}, "notes_on_the_results": {"notes": ["The remaining notes are on the crystal's structure and ground state.", "The crystal lies 6 meV per atom above another structure of this formula, one from the Materials Project in space group Pbca."]}, "run_times": {"this_property": ["r²SCAN single point with band energies, 5 runs (20 atoms, 48 k-points): from 5 s (bands at 60 k-points) to 12 s (bands at 247 k-points) on 16 vCPUs (AMD EPYC), summing to 47 s.", "r²SCAN single point with band energies (20 atoms, 48 k-points, bands at 1 k-point): 9 s on 4 vCPUs (AMD EPYC).", "BoltzTraP2, band interpolation and Boltzmann transport (20 atoms, 9 bands, 553 irreducible k-points): 6 s on 4 vCPUs (Intel Xeon).", "Together these used 14 vCPU-minutes."]}}